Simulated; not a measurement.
{"film": "amorphous SiOₓ with x = 1.75", "guest": "Ti", "method": "Plane-wave PAW DFT in our DFT code, at Γ, in fixed periodic cells with one added atom of the guest. Many starts were proposed by a learned potential, and r²SCAN found every structure here, with a cutoff of 330 eV, coarse grids and a held total spin. Energies are single points at those structures, with a free spin and the program's search for lower electronic states, in r²SCAN, r²SCAN+rVV10 and PBEsol at 570 eV, and in HSE06 and DD-PBE0 at 510 eV. (The cutoffs are smooth, and the program's warnings quote their upper ends, 10% higher.) Another method may prefer another site, spin or path than r²SCAN's. DD-PBE0 is PBE0 with 1/ε∞ of exact exchange, here 0.43. A full shell with a wide gap was tested for a magnetic state only in r²SCAN. There is no spin–orbit coupling, and no thermal or zero-point term. A cell's highest filled and lowest empty Kohn–Sham levels are given where they lie at the guest, shifted for its images, which can put them outside the gap.", "cells": "The film is modelled by 5 periodic cells, with no surface, which were chosen from 12 for a low energy and a wide gap. Each was built from chosen groups, with no dangling bond, by Wooten, Winer and Weaire's bond switching on our own rough springs, at a chosen 2.2 g/cm³, so its chemistry is assumed, and a deposited film has more defects. The learned potential PET-MAD-S 1.6 then relaxed each, with or without a brief anneal, and kept whichever of 30 or more local disturbances lowered it, and r²SCAN+rVV10 relaxed it to zero stress. This record uses 2 of them.", "check_against_measurements": "We found no measured energy of solution or charge level to check these against. Ten ions' bonds in silica, two silicate glasses and As₂Se₃ were a mean of 3.7% from those in X-ray absorption, and mostly too long, which missed our mark of 3%. The measured ions have compensating charges nearby, which these lack, and six are in a glass of another composition.", "known_errors": "Cells scatter by a median 0.14 eV, and in 10 trials another seed's first search moved the stablest energy by a mean of 0.15 eV (each about 6% of a typical one), and at worst by 0.65 eV. In cells four times as large, 9 energies at charge +1 moved by a mean of 0.02 eV (about 1%), 16 at +2 by 0.10 eV (2%), and 10 at higher charges by 0.25 eV (5%), and at worst by 0.53 eV. About a tenth of charged sites have a potential that is centred away from the guest, and can be further off. VASP's r²SCAN, at the same structures, differed from 21 energies of solution by a mean of 0.04 eV (1.5%). A search twice as hard found a site over 0.1 eV lower for 16 of 81 charges, and ended that much higher for 3. Real films have rarer and deeper sites, and other defects, than a few small cells do, and their density may differ.", "film_alone": {"atoms_in_a_cell": {"Si": 40, "O": 70}, "density_g_per_cm3": 2.28, "r²SCAN_permittivity_at_Γ_as_a_median_of_three_cells": {"static": 4.16, "optical": 2.35}, "gap_at_Γ_eV": {"r²SCAN": 4.88, "r²SCAN+rVV10": 4.83, "PBEsol": 4.38, "HSE06": 5.78, "DD-PBE0": 8.06}}, "definitions": "An energy of solution is that of moving one atom from its own crystal (hcp Ti, relaxed in each semilocal method on a dense mesh), or from the vacuum, to the lowest site found in a cell. Any electrons go to or from the middle of that method's gap. A real contact sets another Fermi level, and each eV higher adds the charge × 1 eV, so a negative energy needn't mean that the metal dissolves. A charge is the whole cell's, and needn't be the guest's oxidation state. Its images are corrected by Kumagai and Oba's scheme. Charges from 0 to +3 were tried. A learned potential relaxed over 100 starts in a cell, in its voids and its bonds, and at each charge r²SCAN relaxed the lowest few and some others. The guest replaces no atom, so a slow reaction with the film could end lower. A charge has values only if r²SCAN leaves no loose electron, hole or spin in the film in at least half of the cells, though the film's own bonds may take up or give a pair of electrons. A level under 0 or over the gap lies in a band. Two of the film's atoms count as bonded up to 0.33 Å over their covalent radii's sum, unless both are Si, Ge, B or P and they share two or more N, O or C neighbours. A bond is listed as broken or made only if their distance also changes by over 0.5 Å, and a metal's contacts with metals, Si or Ge aren't listed.", "stablest_charge_at_mid-gap": {"r²SCAN": "0", "r²SCAN+rVV10": "0", "PBEsol": "0", "HSE06": "0", "DD-PBE0": "+2"}, "its_mean_energy_of_solution_eV": {"from_its_crystal": {"r²SCAN": 1.94, "r²SCAN+rVV10": 1.85, "PBEsol": 2.51}, "from_the_free_atom": {"r²SCAN": -2.7, "r²SCAN+rVV10": -3.03, "PBEsol": -3.31, "HSE06": -2.43, "DD-PBE0": -2.25}}, "references'_moments_μB": {"the_free_atom": {"r²SCAN": 4.0, "r²SCAN+rVV10": 4.0, "PBEsol": 4.0, "HSE06": 2.0, "DD-PBE0": 2.0}}, "mean_charge_levels_over_the_valence_edge_eV": {"r²SCAN": {"+3/+2": -0.75, "+2/+1": 1.89, "+1/0": 2.21}, "r²SCAN+rVV10": {"+3/+2": -0.73, "+2/+1": 1.86, "+1/0": 2.22}, "PBEsol": {"+3/+2": -0.4, "+2/+1": 1.37, "+1/0": 2.1}, "HSE06": {"+3/+2": -0.33, "+2/0": 2.66}, "DD-PBE0": {"+3/+2": 0.56, "+2/0": 4.07}}, "methods_agree_on": {"the_stablest_charge": false, "the_sign_from_its_crystal": true, "the_sign_from_the_free_atom": true}, "by_charge": {"0": {"mean_from_its_crystal_eV": {"r²SCAN": 1.94, "r²SCAN+rVV10": 1.85, "PBEsol": 2.51}, "mean_from_the_free_atom_eV": {"r²SCAN": -2.7, "r²SCAN+rVV10": -3.03, "PBEsol": -3.31, "HSE06": -2.43, "DD-PBE0": -2.17}, "r²SCAN_lowest_sites": {"cell 1": {"from_its_crystal_eV": 1.95, "film's_bonds_changed": {"broken": {"Si–O": 1}}, "neighbours_Å": "O 1.92, O 2.12, O 2.23, O 2.32, O 2.37", "cell's_moment_μB": 2.0, "guest's_Hirshfeld_moment_μB": 1.71, "highest_filled_level": {"over_the_film's_valence_edge_eV": 2.97, "share_on_the_guest": 0.77}, "lowest_empty_level": {"over_the_film's_valence_edge_eV": 4.41, "share_on_the_guest": 0.73}, "atoms_within_3.6_Å_of_the_guest_xyz": "O -1.26 0.47 1.37; O 2.09 0.09 0.38; O 0.60 -1.66 1.36; O 1.17 -1.74 -0.98; O -0.06 2.35 -0.34; Si 2.15 -1.71 0.50; O -2.45 1.50 -0.98; O -2.61 -1.76 -0.61; Si -1.38 0.36 2.95; Si -1.56 2.83 -0.83; Si 3.13 1.18 -0.24; Si 0.29 -3.00 -1.55; Si 1.11 3.26 0.43; Si 0.03 -2.22 2.78; O 1.47 1.16 -3.03"}, "cell 2": {"from_its_crystal_eV": 1.94, "film's_bonds_changed": {"broken": {"Si–O": 1}}, "neighbours_Å": "O 1.88, O 2.23, O 2.46, Si 2.60", "cell's_moment_μB": 2.0, "guest's_Hirshfeld_moment_μB": 1.8, "highest_filled_level": {"over_the_film's_valence_edge_eV": 2.64, "share_on_the_guest": 0.84}, "lowest_empty_level": {"over_the_film's_valence_edge_eV": 4.15, "share_on_the_guest": 0.77}, "atoms_within_3.6_Å_of_the_guest_xyz": "O -0.24 -0.09 1.86; O 0.91 -0.17 -2.03; O 0.63 -2.25 -0.77; Si -0.77 2.44 0.46; Si 1.62 -1.66 -1.93; O -2.23 2.01 1.14; Si 0.55 0.05 3.23; Si 1.05 1.07 -3.20"}}}, "+1": {"mean_from_its_crystal_eV": {"r²SCAN": 2.17, "r²SCAN+rVV10": 2.05, "PBEsol": 2.6}, "mean_from_the_free_atom_eV": {"r²SCAN": -2.47, "r²SCAN+rVV10": -2.83, "PBEsol": -3.22, "HSE06": -2.2, "DD-PBE0": -1.97}, "r²SCAN_lowest_sites": {"cell 1": {"from_its_crystal_eV": 2.14, "charge_correction_in_that_eV": 0.4, "film's_bonds_changed": "none", "neighbours_Å": "O 2.14, O 2.27, O 2.33, O 2.37", "cell's_moment_μB": 3.0, "guest's_Hirshfeld_moment_μB": 2.32, "highest_filled_level": {"over_the_film's_valence_edge_eV": 2.07, "share_on_the_guest": 0.8}, "atoms_within_3.6_Å_of_the_guest_xyz": "O -1.23 1.56 0.80; O 0.14 -2.26 0.22; O 2.32 -0.18 -0.11; O -0.31 -1.28 -1.97; O -2.78 0.37 -0.80; Si -0.06 -2.77 -1.35; Si -2.41 1.90 -0.33; Si -0.42 2.58 1.89; Si 3.02 0.32 1.32; Si 0.08 -2.88 1.76; O -0.75 -1.90 2.75; O -0.78 0.96 -3.27; O -1.67 2.70 -1.52; Si -0.47 -0.60 -3.50"}, "cell 2": {"from_its_crystal_eV": 2.2, "charge_correction_in_that_eV": 0.41, "film's_bonds_changed": {"broken": {"Si–O": 1}}, "neighbours_Å": "O 1.80, O 2.03, O 2.15, O 2.28, O 2.36, Si 2.93", "cell's_moment_μB": 1.0, "guest's_Hirshfeld_moment_μB": 0.93, "highest_filled_level": {"over_the_film's_valence_edge_eV": 0.26, "share_on_the_guest": 0.83}, "lowest_empty_level": {"over_the_film's_valence_edge_eV": 2.16, "share_on_the_guest": 0.76}, "atoms_within_3.6_Å_of_the_guest_xyz": "O -0.74 -0.76 1.45; O 0.16 0.14 -2.02; O 1.23 1.10 1.38; O -1.03 -1.73 -1.07; O -0.23 2.35 -0.09; Si 0.41 -1.64 -2.02; Si 0.39 2.52 1.43; Si 2.33 -1.73 -0.44; O 2.71 -1.01 1.01; Si 2.39 0.11 2.17; Si -0.75 0.96 -3.15; Si -1.22 -1.50 2.80; O -0.81 2.46 2.49"}}}, "+2": {"mean_from_its_crystal_eV": {"r²SCAN": 2.72, "r²SCAN+rVV10": 2.6, "PBEsol": 3.43}, "mean_from_the_free_atom_eV": {"r²SCAN": -1.92, "r²SCAN+rVV10": -2.28, "PBEsol": -2.4, "HSE06": -1.99, "DD-PBE0": -2.25}, "r²SCAN_lowest_sites": {"cell 1": {"from_its_crystal_eV": 2.78, "charge_correction_in_that_eV": 1.52, "film's_bonds_changed": "none", "neighbours_Å": "O 2.20, O 2.23, O 2.25, O 2.27, O 2.42, O 2.59", "cell's_moment_μB": 2.0, "guest's_Hirshfeld_moment_μB": 1.78, "highest_filled_level": {"over_the_film's_valence_edge_eV": -0.09, "share_on_the_guest": 0.84}, "lowest_empty_level": {"over_the_film's_valence_edge_eV": 1.59, "share_on_the_guest": 0.84}, "atoms_within_3.6_Å_of_the_guest_xyz": "O -0.83 0.80 -1.87; O -1.24 -1.21 1.41; O 1.31 0.13 1.83; O 0.24 -2.23 -0.37; O -1.85 1.53 0.27; O 2.54 -0.38 -0.37; Si -0.90 -2.68 0.74; Si -1.97 1.91 -1.33; Si 2.83 0.13 1.17; Si -1.69 -0.72 2.94; Si -0.29 0.61 -3.47; Si -2.27 2.10 1.79"}, "cell 2": {"from_its_crystal_eV": 2.67, "charge_correction_in_that_eV": 1.49, "film's_bonds_changed": "none", "neighbours_Å": "O 2.19, O 2.20, O 2.24, O 2.31, O 2.32, O 2.36", "cell's_moment_μB": 2.0, "guest's_Hirshfeld_moment_μB": 1.73, "highest_filled_level": {"over_the_film's_valence_edge_eV": 0.16, "share_on_the_guest": 0.83}, "lowest_empty_level": {"over_the_film's_valence_edge_eV": 1.95, "share_on_the_guest": 0.75}, "atoms_within_3.6_Å_of_the_guest_xyz": "O -0.87 -1.41 1.43; O -1.02 1.89 -0.48; O 0.95 -1.02 -1.75; O 0.85 1.81 1.14; O 1.96 -1.13 0.53; O -1.76 -1.32 -0.84; Si 0.06 2.97 0.26; Si 2.10 -1.92 -0.93; Si -2.13 -2.06 0.58; O -0.01 0.37 3.11; Si 1.34 1.13 2.60; O -1.16 -0.09 -2.94; Si -2.46 -0.54 -2.09; Si 2.90 -0.25 1.60; Si -0.60 -1.15 3.07; Si 0.27 -0.78 -3.26; Si -2.34 2.24 -1.45; O -3.12 0.83 -1.56"}}}, "+3": {"mean_from_its_crystal_eV": {"r²SCAN": 5.91, "r²SCAN+rVV10": 5.74, "PBEsol": 6.01}, "mean_from_the_free_atom_eV": {"r²SCAN": 1.27, "r²SCAN+rVV10": 0.87, "PBEsol": 0.19, "HSE06": 1.24, "DD-PBE0": 1.22}, "r²SCAN_lowest_sites": {"cell 1": {"from_its_crystal_eV": 6.16, "charge_correction_in_that_eV": 3.35, "film's_bonds_changed": "none", "neighbours_Å": "O 2.03, O 2.07, O 2.09, O 2.14, O 2.29, O 2.57", "cell's_moment_μB": 1.0, "guest's_Hirshfeld_moment_μB": 0.94, "lowest_empty_level": {"over_the_film's_valence_edge_eV": -1.61, "share_on_the_guest": 0.81}, "atoms_within_3.6_Å_of_the_guest_xyz": "O 0.11 -2.00 -0.35; O -0.83 0.88 -1.68; O 1.12 0.38 1.72; O -1.31 -0.97 1.38; O 2.25 -0.16 -0.42; O -1.91 1.68 0.35; Si -1.07 -2.50 0.77; Si 2.70 0.34 1.12; Si -2.01 2.06 -1.23; Si -0.33 0.75 -3.36; Si -1.77 -0.50 2.97; O 0.29 -0.71 -3.43; Si 0.83 0.59 3.44; Si 1.04 -3.17 -1.29"}, "cell 2": {"from_its_crystal_eV": 5.67, "charge_correction_in_that_eV": 3.32, "film's_bonds_changed": "none", "neighbours_Å": "O 2.04, O 2.10, O 2.13, O 2.17, O 2.17, O 2.17", "cell's_moment_μB": 1.0, "guest's_Hirshfeld_moment_μB": 0.92, "lowest_empty_level": {"over_the_film's_valence_edge_eV": -1.48, "share_on_the_guest": 0.8}, "atoms_within_3.6_Å_of_the_guest_xyz": "O -0.83 -1.20 1.43; O 0.91 -0.90 -1.66; O -0.97 1.83 -0.49; O 1.90 -0.92 0.51; O -1.71 -1.10 -0.76; O 0.77 1.68 1.14; Si -2.13 -1.92 0.62; Si 2.14 -1.81 -0.92; Si 0.08 2.95 0.28; O -1.16 0.01 -2.92; Si 1.38 1.18 2.67; Si -2.47 -0.43 -2.10; O 0.08 0.39 3.26; Si 0.27 -0.68 -3.23; Si -0.53 -1.12 3.13; Si 2.95 -0.13 1.63; Si -2.31 2.30 -1.46"}}}}, "doubts": ["Some of these results are doubtful; see the notes after them."], "notes_on_the_results": {"doubts": ["No lower charge than the stablest was tried.", "At charge +1, the cells' sites rank quite differently in PBEsol than in r²SCAN, so the mean there is probably too high, and its levels unsure."]}, "run_times": ["the guest's starting places, by geometry alone, 2 runs: 9 to 10 s each on 4 vCPUs (AMD EPYC 9755).", "relaxations with a learned potential, and not DFT, 16 runs (111 atoms): 6 to 24 s each on one shared H100.", "relaxations at each charge, in r²SCAN at the searches' cutoff, in our DFT code, 2 runs (111 atoms): 169 to 170 s each on one H100.", "single points in r²SCAN, then r²SCAN+rVV10, then PBEsol, with the search for lower states, in our DFT code, 10 runs (110 to 111 atoms): 52 to 370 s each on 8 vCPUs (AMD EPYC, AMD EPYC 9755).", "single points in HSE06, then DD-PBE0, with the search for lower states, in our DFT code, 2 runs (110 atoms): 16 to 18 s each on one H200.", "relaxations at each charge, in r²SCAN at the searches' cutoff, in our DFT code, 2 runs (111 atoms): 738 to 767 s each on 4 vCPUs (AMD EPYC 9755).", "single points in HSE06, then DD-PBE0, with the search for lower states, in our DFT code, 8 runs (111 atoms): 28 to 54 s each on one H100.", "relaxations of the film with the guest taken out, in r²SCAN at the searches' cutoff, in our DFT code, 2 runs (110 atoms): 293 to 362 s each on 4 vCPUs (AMD EPYC 9755).", "the free atom in r²SCAN, in our DFT code (1 atoms): 245 s on 8 vCPUs (AMD EPYC).", "the free atom in r²SCAN+rVV10, in our DFT code (1 atoms): 95 s on 8 vCPUs (AMD EPYC).", "the free atom in PBEsol, in our DFT code (1 atoms): 60 s on 8 vCPUs (AMD EPYC).", "the free atom in HSE06, in our DFT code (1 atoms): 80 s on 8 vCPUs (AMD EPYC).", "the free atom in DD-PBE0, in our DFT code (1 atoms): 161 s on 8 vCPUs (AMD EPYC 9755).", "the guest's own crystal, relaxed in r²SCAN, in our DFT code (2 atoms): 14 s on 8 vCPUs (AMD EPYC).", "the guest's own crystal, relaxed in r²SCAN+rVV10, in our DFT code (2 atoms): 18 s on 8 vCPUs (AMD EPYC).", "the guest's own crystal, relaxed in PBEsol, in our DFT code (2 atoms): 10 s on 8 vCPUs (AMD EPYC)."]}